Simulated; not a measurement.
{"formula": "Ni5Pd5Pt2", "space_group": "C2/m", "property": "plasma frequency and Fermi velocity", "method": {"name": "r²SCAN", "program": "The DFT code and BoltzTraP2 26.3.1", "known_error": "In our tests on 28 metals, its plasma frequencies missed the measured ones by 13% in the median and were mostly too high, most of all in the magnets Fe and FeSn, at 1.7 and 2.6 times the measured."}, "notes": ["BoltzTraP2 interpolated the bands from 7465 irreducible k-points. The sums over the Fermi surface are at 300 K, without spin–orbit coupling. The plasma frequency is Drude's, unscreened. All electrons are taken to have one mean free path λ, which isn't calculated. Correlations that make electrons heavier are left out.", "These are the figures of the magnetic order that is given, and can change much with that order.", "The remaining notes are on the crystal's structure and ground state.", "r²SCAN can give a metal moments that are too large, or that the real one lacks, and can choose the wrong order."], "structure": {"cell": {"a": 11.546, "b": 3.646, "c": 8.562, "beta": 117.02}, "sites": [["Ni", "2a", 0, 0, 0], ["Ni", "4i", 0.0776, 0, 0.7469], ["Ni", "4i", 0.1712, 0, 0.5005], ["Pd", "2d", 0, 0.5, 0.5], ["Pd", "4i", 0.2565, 0, 0.2572], ["Pd", "4i", 0.3397, 0, 0.005], ["Pt", "4i", 0.4154, 0, 0.7422]], "relaxed_in": "r²SCAN", "starting_structure": "a calculated one from the Alexandria database"}, "values": {"plasma_frequency_eV": 5.08, "rms_fermi_velocity_1e5_m_per_s": 3.57, "resistivity_times_mean_free_path_1e-16_ohm_m2": 9.18, "lowest_plasma_frequency_eV": 4.88, "highest_plasma_frequency_eV": 5.32, "resistivity_times_mean_free_path_along_best_axis_1e-16_ohm_m2": 8.91, "resistivity_times_mean_free_path_along_worst_axis_1e-16_ohm_m2": 9.63, "spin_polarisation_of_current_percent": 41}, "ground_state": {"method": "r²SCAN", "program": "dft", "energy_above_hull_meV_per_atom": 43, "magnetic_order": "ferromagnetic"}, "notes_on_the_results": {"notes": ["The plasma frequency is 5.32 eV at 13° from a, 5.04 along b and 4.88 at 13° from the normal to the ab plane, with a root mean square of 5.08.", "The resistivity times λ is 8.91 × 10⁻¹⁶ Ω m² at 12° from a, 9.02 along b and 9.63 at 12° from the normal to the ab plane, with a harmonic mean of 9.18.", "The mean plasma frequency is 4.27 eV for the majority spin and 2.76 eV for the minority spin, which add in squares. In these sums the two spins have 0.14 and 0.90 states per eV and atom, with root-mean-square velocities of 8.16 and 2.09 × 10⁵ m/s. With one relaxation time, the current's spin polarisation is 41%, in favour of the majority spin."]}, "run_times": {"this_property": ["r²SCAN single point with band energies, 41 runs (12 atoms, 640 k-points, spin-polarised): from 36 s (bands at 325 k-points) to 2.2 min (bands at 335 k-points) on 16 vCPUs, summing to 39 min.", "BoltzTraP2, band interpolation and Boltzmann transport, 4 runs (12 atoms, 22 bands): from 25 s (124 irreducible k-points) to 86 s (2,678 irreducible k-points) on 4 vCPUs (AMD EPYC), summing to 3.0 min.", "BoltzTraP2, band interpolation and Boltzmann transport (12 atoms, 22 bands, 7,465 irreducible k-points): 3.3 min on 32 vCPUs (AMD EPYC).", "Together these used 12 vCPU-hours."]}}